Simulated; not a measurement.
{"material": "amorphous SiO₂/largely crystalline HfO₂ with an oxide layer of 50% Nb and 50% Tm", "family": "dipole layers between amorphous silica and largely crystalline hafnia", "design": {"dopant": "Tm", "codopant": "Nb", "share": 50}, "added_cations_1e14_per_cm2": {"Nb": 3.63, "Tm": 3.63}, "method": "Learned potentials made this structure. NEP89 quenched the two films, and PET-MAD relaxed them, and then, with every mass set to 25 u, melted the middle of the stack at 5000 K, held it at 3200 K for 4.5 ps, cooled it to 1400 K in 9 ps and then to 100 K, and relaxed it. r²SCAN in our DFT code at 500 eV (PAW, Γ point, dipole correction) then relaxed it for up to 12 steps, towards 0.12 eV/Å. Atoms tagged 0 stayed where the potentials put them, and those tagged 2 moved as one body. The undoped stacks' and crystalline oxides' values were calculated beforehand in our DFT code, with the same PAW files. A threshold shift is the vacuum step of a blank, which is the same stack with a layer of HfO₂, less this stack's. The learned potential is poor for open 4f shells, so it melted Lu in place of Tm, and only the DFT relaxation tells the two apart. There Tm is trivalent, with its 4f electrons held in the core, so their levels are left out of the gap.", "check_against_measurements": "This method missed its check: for six elements, differences between mean shifts were 0.32 V off, where 0.25 was allowed and predicting no change gives 0.44. That supports a large change's direction, and not its size. The other quantities are unchecked. No measured shift was compared for Nb. No measured shift was compared for Tm.", "limits": "There is no silicon channel, gate metal or fixed charge, and the layer was put at the interface by hand. The potentials have no explicit long-range electrostatics. PET-MAD's energies favour large dipoles more than r²SCAN's do, so it probably exaggerates differences between layers. The slab's free faces can set its gap. The melt's height is fixed by an assumed volume for each oxide, which the added thickness mostly repeats.", "note": "This is one small glass. Its step scatters from glass to glass by 0.6 to 1.2 V, depending on the layer, so only the mean of many is a prediction. A state's shares are as our DFT code divides it among the atoms, and another division would give other shares.", "caution": "Some of these results are doubtful; see the notes after them.", "zero_of_the_shifts": "The blank only adds HfO₂ to HfO₂, which should shift nothing, yet its vacuum step lies 0.26 ± 0.05 V from that of the stack with no layer, for an unknown cause. So the zero of these shifts is unsure by about that much, and those from the blank were mostly more negative than the measured ones. This layer's mean shift is negative from the blank and positive from the stack with no layer, so the calculation doesn't show which way it moves a threshold.", "threshold_shift_of_all_cells_V": {"mean": -0.153, "standard_error": 0.073, "cells": 128, "mean_from_the_stack_with_no_layer": 0.112}, "r2SCAN": {"vacuum_step_hafnia_less_silica_eV": -1.339, "slab_gap_eV": 3.728, "highest_filled_state_shares": {"O": 0.95, "Si": 0.0, "Hf": 0.04, "Nb": 0.01, "Tm": 0.01}, "lowest_empty_state_shares": {"O": 0.33, "Si": 0.01, "Hf": 0.02, "Nb": 0.64, "Tm": 0.01}, "threshold_shift_V": 0.605, "largest_force_left_eV_per_angstrom": 0.119, "dopants": {"Nb": {"effective_coordination_number": 4.47, "oxygen_bond_angstrom": 1.901, "share_of_its_oxygens_on_Si": 0.16, "share_of_its_oxygens_on_Hf": 0.47}, "Tm": {"effective_coordination_number": 6.01, "oxygen_bond_angstrom": 2.233, "share_of_its_oxygens_on_Si": 0.23, "share_of_its_oxygens_on_Hf": 0.45}}, "Si_O_Si_bridges": 44, "oxygens_on_one_Si": 8, "O_O_bonds": 0}, "structure_from_the_learned_potentials": {"cell_angstrom": [10.5, 10.5, 30.0], "elements": "O O Si O O O O O O O Si O O O Si Si O O Si Si O O Si Si O O Si O Si Si O Si Si Si Si Si O Si Si O Si O Si O O O O O Si O O O O O O Si O O O O O O O Si O O Si O O O O O O Hf Hf Hf O O O Hf O O O O O Hf O O O Hf Hf Hf O O O Hf O O O O O Hf O O O O O O O Hf O O O O Hf O Hf O O Hf Hf O O O Hf O O O O O Hf O Hf Hf Hf Hf O Hf O O O Hf O Hf O O Nb O Tm Nb O O O O O O Tm Nb O O O Tm Tm Nb O O O O", "tags": "101000101101001011110110100000111000111111111010111100001000001000010111221122212111221111121222212112122121221211111212211122222221111211122221111111111111111111111111", "positions_angstrom": [[10.33, 8.536, 11.949], [10.096, 2.97, 6.415], [1.124, 9.46, 11.584], [10.276, 7.886, 8.538], [8.275, 9.634, 7.895], [0.673, 5.413, 7.657], [8.132, 4.501, 10.765], [6.567, 9.819, 5.75], [1.182, 6.224, 10.071], [1.249, 0.037, 12.801], [7.968, 6.648, 6.764], [6.288, 6.232, 13.97], [10.433, 0.871, 7.96], [6.603, 4.826, 8.756], [6.35, 7.102, 12.582], [10.237, 1.318, 6.405], [9.321, 5.889, 12.881], [8.96, 1.869, 13.567], [8.188, 1.38, 12.211], [2.201, 5.449, 11.083], [8.426, 7.992, 5.908], [3.941, 1.905, 11.411], [5.267, 2.598, 12.046], [3.906, 7.888, 8.314], [3.556, 6.303, 11.248], [9.047, 0.356, 5.78], [1.273, 0.52, 8.79], [5.052, 3.951, 6.934], [8.095, 9.594, 6.282], [8.754, 8.41, 8.847], [5.639, 3.831, 11.079], [3.855, 7.888, 11.299], [3.194, 2.565, 10.112], [2.573, 0.771, 6.251], [4.541, 2.48, 7.385], [5.128, 10.182, 6.415], [2.493, 8.63, 11.696], [1.903, 10.058, 14.234], [8.74, 8.82, 11.874], [8.328, 8.69, 10.332], [6.641, 4.908, 10.394], [5.049, 8.09, 12.388], [10.491, 4.811, 12.791], [2.686, 4.049, 10.448], [1.517, 5.351, 12.558], [2.347, 10.496, 7.686], [6.584, 1.675, 12.296], [4.578, 6.407, 8.165], [9.286, 3.462, 10.405], [10.426, 3.779, 11.507], [6.391, 6.307, 11.158], [8.766, 1.966, 10.806], [7.896, 7.128, 8.333], [5.435, 1.147, 7.097], [3.135, 2.264, 6.589], [9.962, 4.317, 7.377], [8.442, 10.325, 12.286], [4.354, 2.448, 8.992], [2.32, 7.533, 8.075], [6.473, 6.124, 6.407], [8.878, 5.3, 6.654], [1.109, 0.936, 5.57], [4.215, 8.428, 9.808], [0.96, 6.769, 8.55], [9.624, 3.639, 8.824], [4.681, 8.892, 7.3], [5.628, 5.337, 7.558], [1.882, 1.808, 9.561], [3.78, 10.468, 5.491], [7.723, 7.959, 12.776], [10.281, 4.124, 14.299], [0.954, 10.021, 10.053], [5.768, 5.777, 22.498], [7.022, 2.275, 24.08], [0.676, 8.213, 16.017], [5.843, 2.158, 20.375], [8.491, 5.779, 22.685], [5.768, 2.276, 22.498], [5.73, 0.526, 24.454], [0.854, 1.008, 17.262], [5.729, 7.532, 24.454], [9.996, 2.245, 18.72], [10.497, 10.05, 18.451], [10.459, 5.209, 18.53], [0.476, 4.028, 24.446], [9.607, 7.527, 22.973], [0.636, 2.695, 16.108], [9.026, 1.179, 16.508], [4.89, 4.084, 20.764], [3.239, 0.476, 19.319], [8.758, 3.986, 18.829], [7.024, 9.274, 24.08], [4.586, 0.508, 20.9], [3.243, 2.278, 22.694], [5.771, 9.272, 22.496], [9.605, 4.027, 22.972], [0.476, 0.527, 24.447], [4.725, 5.852, 18.646], [8.492, 9.276, 22.686], [9.799, 4.0, 20.768], [1.808, 0.623, 20.755], [4.355, 7.53, 22.984], [5.59, 1.379, 16.046], [8.172, 7.525, 24.503], [2.917, 4.027, 24.506], [10.303, 7.525, 20.72], [5.729, 4.03, 24.455], [1.97, 2.079, 18.686], [8.17, 4.027, 24.498], [1.767, 9.276, 24.08], [1.926, 3.881, 20.515], [0.475, 7.527, 24.447], [2.713, 0.065, 17.383], [6.248, 8.982, 15.555], [0.677, 5.689, 20.375], [6.991, 0.325, 20.478], [0.698, 2.272, 20.374], [0.518, 5.771, 22.49], [0.859, 10.42, 15.494], [1.769, 5.775, 24.078], [7.024, 5.777, 24.079], [2.466, 6.093, 19.7], [7.459, 9.387, 18.273], [7.345, 6.638, 16.594], [9.606, 0.528, 22.974], [3.24, 9.28, 22.694], [2.916, 0.528, 24.509], [3.241, 5.779, 22.692], [0.515, 2.275, 22.492], [8.172, 0.526, 24.501], [4.356, 0.528, 22.985], [9.761, 0.515, 20.827], [0.635, 4.741, 16.667], [0.578, 9.398, 20.354], [5.859, 5.972, 20.341], [4.357, 4.03, 22.983], [2.403, 9.017, 19.705], [3.333, 4.132, 19.041], [7.044, 7.741, 20.362], [0.517, 9.272, 22.492], [8.488, 2.276, 22.686], [1.769, 2.277, 24.078], [2.915, 7.527, 24.507], [3.332, 7.594, 18.596], [4.441, 2.263, 18.976], [3.372, 0.103, 14.475], [5.722, 2.965, 15.202], [5.034, 4.29, 16.213], [8.538, 0.625, 18.965], [9.283, 2.534, 15.318], [7.516, 3.534, 14.897], [7.374, 2.494, 19.119], [2.47, 4.569, 17.325], [9.052, 4.09, 16.722], [4.579, 7.638, 20.814], [4.097, 7.848, 16.711], [8.509, 5.659, 14.784], [5.968, 9.205, 20.338], [4.789, 9.409, 18.818], [1.849, 8.425, 14.458], [9.212, 8.722, 15.813], [4.413, 10.014, 16.148], [5.32, 6.378, 15.958], [7.609, 8.518, 16.646], [7.464, 5.21, 19.56], [1.588, 7.559, 17.583], [10.465, 6.35, 15.679], [4.838, 3.09, 13.537]]}, "structure_after_r2SCAN": {"cell_angstrom": [10.5, 10.5, 30.0], "elements": "O O Si O O O O O O O Si O O O Si Si O O Si Si O O Si Si O O Si O Si Si O Si Si Si Si Si O Si Si O Si O Si O O O O O Si O O O O O O Si O O O O O O O Si O O Si O O O O O O Hf Hf Hf O O O Hf O O O O O Hf O O O Hf Hf Hf O O O Hf O O O O O Hf O O O O O O O Hf O O O O Hf O Hf O O Hf Hf O O O Hf O O O O O Hf O Hf Hf Hf Hf O Hf O O O Hf O Hf O O Nb O Tm Nb O O O O O O Tm Nb O O O Tm Tm Nb O O O O", "tags": "101000101101001011110110100000111000111111111010111100001000001000010111221122212111221111121222212112122121221211111212211122222221111211122221111111111111111111111111", "positions_angstrom": [[10.319, 8.884, 12.138], [10.096, 2.97, 6.415], [1.162, 9.592, 11.544], [10.276, 7.886, 8.538], [8.275, 9.634, 7.895], [0.673, 5.413, 7.657], [8.068, 4.44, 10.806], [6.567, 9.819, 5.75], [1.201, 6.265, 10.067], [1.49, 0.363, 12.491], [7.968, 6.648, 6.764], [6.248, 6.346, 13.879], [10.433, 0.871, 7.96], [6.603, 4.826, 8.756], [6.33, 7.214, 12.512], [10.237, 1.318, 6.405], [9.482, 6.221, 12.473], [8.974, 2.094, 13.435], [8.116, 1.506, 12.177], [2.304, 5.5, 10.981], [8.426, 7.992, 5.908], [3.911, 2.026, 11.437], [5.195, 2.8, 12.056], [3.906, 7.888, 8.314], [3.65, 6.366, 11.124], [9.047, 0.356, 5.78], [1.273, 0.52, 8.79], [5.052, 3.951, 6.934], [8.095, 9.594, 6.282], [8.754, 8.41, 8.847], [5.521, 4.006, 11.038], [3.838, 7.967, 11.242], [3.186, 2.593, 10.093], [2.573, 0.771, 6.251], [4.541, 2.48, 7.385], [5.128, 10.182, 6.415], [2.426, 8.601, 11.643], [2.162, 10.63, 13.969], [8.722, 8.971, 11.91], [8.415, 8.718, 10.357], [6.629, 4.973, 10.384], [5.052, 8.216, 12.298], [10.559, 5.061, 12.525], [2.702, 4.106, 10.307], [1.648, 5.41, 12.459], [2.347, 10.496, 7.686], [6.55, 1.931, 12.298], [4.578, 6.407, 8.165], [9.269, 3.473, 10.385], [10.456, 3.882, 11.396], [6.472, 6.421, 11.096], [8.787, 1.967, 10.768], [7.896, 7.128, 8.333], [5.435, 1.147, 7.097], [3.135, 2.264, 6.589], [9.962, 4.317, 7.377], [8.19, 10.427, 12.282], [4.354, 2.448, 8.992], [2.32, 7.533, 8.075], [6.473, 6.124, 6.407], [8.878, 5.3, 6.654], [1.109, 0.936, 5.57], [4.205, 8.527, 9.768], [0.96, 6.769, 8.55], [9.624, 3.639, 8.824], [4.681, 8.892, 7.3], [5.628, 5.337, 7.558], [1.884, 1.796, 9.577], [3.78, 10.468, 5.491], [7.744, 8.021, 12.82], [10.256, 4.544, 14.053], [0.924, 9.981, 9.984], [6.025, 6.503, 22.085], [7.279, 3.001, 23.667], [0.883, 8.735, 15.68], [6.068, 2.868, 19.981], [8.748, 6.505, 22.272], [6.025, 3.002, 22.085], [5.987, 1.252, 24.042], [1.093, 1.587, 16.902], [5.986, 8.258, 24.041], [10.217, 2.941, 18.347], [10.704, 10.707, 18.103], [10.686, 5.874, 18.113], [0.733, 4.754, 24.033], [9.864, 8.253, 22.56], [0.749, 3.217, 15.756], [9.14, 1.702, 16.311], [5.115, 4.796, 20.356], [3.482, 1.18, 18.932], [8.978, 4.671, 18.469], [7.282, 10.0, 23.667], [4.839, 1.205, 20.494], [3.5, 3.004, 22.281], [6.028, 9.998, 22.083], [9.862, 4.753, 22.559], [0.733, 1.253, 24.034], [4.986, 6.523, 18.207], [8.749, 10.002, 22.273], [10.044, 4.726, 20.374], [2.054, 1.344, 20.356], [4.612, 8.256, 22.571], [5.871, 1.83, 15.91], [8.429, 8.251, 24.09], [3.174, 4.753, 24.093], [10.554, 8.225, 20.315], [5.986, 4.756, 24.042], [2.203, 2.762, 18.257], [8.427, 4.753, 24.085], [2.024, 10.002, 23.667], [2.162, 4.577, 20.069], [0.732, 8.253, 24.034], [2.939, 0.688, 17.02], [6.571, 9.744, 15.142], [0.921, 6.391, 19.94], [7.227, 1.034, 20.097], [0.932, 2.973, 19.968], [0.776, 6.497, 22.077], [1.038, 10.984, 15.146], [2.026, 6.501, 23.665], [7.281, 6.503, 23.666], [2.738, 6.754, 19.303], [7.62, 9.992, 17.968], [7.506, 7.255, 16.215], [9.863, 1.254, 22.561], [3.497, 10.006, 22.281], [3.173, 1.254, 24.096], [3.498, 6.505, 22.279], [0.772, 3.001, 22.079], [8.429, 1.252, 24.088], [4.614, 1.254, 22.572], [10.004, 1.231, 20.436], [0.786, 5.262, 16.256], [0.817, 10.101, 19.968], [6.09, 6.668, 19.952], [4.614, 4.756, 22.57], [2.648, 9.727, 19.378], [3.554, 4.786, 18.585], [7.279, 8.422, 20.061], [0.774, 9.998, 22.079], [8.746, 3.002, 22.273], [2.026, 3.003, 23.665], [3.172, 8.253, 24.094], [3.56, 8.306, 18.284], [4.661, 2.952, 18.602], [3.578, 0.802, 14.174], [5.834, 3.408, 15.078], [5.171, 4.6, 16.261], [8.758, 1.297, 18.567], [9.339, 3.007, 15.061], [7.604, 3.98, 14.656], [7.596, 3.196, 18.755], [2.643, 5.278, 16.887], [9.182, 4.687, 16.392], [4.809, 8.343, 20.354], [4.382, 8.429, 16.414], [8.614, 6.169, 14.431], [6.246, 9.913, 19.891], [5.012, 10.126, 18.395], [2.26, 9.016, 14.305], [9.435, 9.299, 15.54], [4.63, 10.518, 15.799], [5.436, 6.706, 15.972], [7.79, 9.137, 16.299], [7.689, 5.939, 19.154], [1.787, 8.289, 17.293], [10.687, 6.879, 15.257], [4.792, 3.425, 13.501]]}, "notes_on_the_results": {"known_limit": "Where our DFT code holds a lanthanide's 4f shell in the core, it uses pslibrary's PAW files with an added f projector. That projector was set by agreement with VASP, so a repeat in VASP isn't wholly independent. "}, "run_times": ["melt and quench of 2 cells with the learned potential PET-MAD, 64 runs (168 atoms): 2,195 to 6,364 s each on 4 vCPUs (AMD EPYC, Intel Xeon).", "r²SCAN relaxation in our DFT code, 128 runs (168 atoms): 156 to 834 s each on 16 vCPUs (AMD EPYC, Intel Xeon).", "HSE06 single point in our DFT code, 4 runs (168 atoms): 662 to 961 s each on 16 vCPUs (AMD EPYC)."]}